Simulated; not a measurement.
{"formula": "Mg2Pd2In", "space_group": "R-3m", "property": "Bader charges", "method": {"name": "r²SCAN, with Bader's analysis of the density", "program": "our DFT code", "known_error": "In our tests on over 100 crystals, our DFT code's and VASP's mean charges of an element differed by 0.01 e in the median, and by about 0.3 e at most, in perchlorates, where our DFT code's match a calculation with all the electrons."}, "notes": ["A Bader charge is not an oxidation state: in a salt it's usually smaller, and in an alloy it also counts how the atoms share the space.", "Our own script averages the atoms' charges, and gives any maximum of the density on a bond between two like atoms of a non-metal or metalloid to those atoms.", "Electrons between the atoms, as in an electride, count as an atom's unless the density has a maximum there."], "structure": {"cell": {"a": 4.529, "c": 14.614}, "sites": [["Mg", "6c", 0, 0, 0.2142], ["Pd", "6c", 0, 0, 0.4031], ["In", "3a", 0, 0, 0]], "relaxed_in": "r²SCAN", "starting_structure": "a calculated one from the Alexandria database"}, "values": {"mean_charges_e": {"Mg": 1.55, "Pd": -1.51, "In": -0.07}, "mean_basin_volumes_Å3": {"Mg": 6.2, "Pd": 26.2, "In": 21.8}}, "ground_state": {"method": "r²SCAN", "program": "our DFT code", "energy_above_hull_meV_per_atom": 28, "magnetic_order": "none"}, "run_times": {"this_property": ["Our DFT code, r²SCAN single point with Bader charges (5 atoms, 11×11×11 k-mesh): 13 s on 4 vCPUs (AMD EPYC)."]}}